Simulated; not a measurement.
{"series": "Wet etching by H₂O₂, as an oxidant, with 3 further water molecules: MF₃–M′H₃", "what_changes": "the elements M and M′", "about": "These values are gathered from the members' own records, and the series may have further members that aren't given here. A pair of members is compared in the methods that have both. The methods disagree on it if two put it in opposite orders, each by more than any stated margin, and it's otherwise too close to tell if one is within that margin. Signs are counted likewise. A percentage is null where the mean size is within the margin. Agreement between methods doesn't show that they're right.", "quantities": [{"quantity": "the free-energy barrier at 25 °C, in kJ/mol, as the largest rise from the separate reactants, their complex or an intermediate", "methods_and_checks": ["Each cluster is a free molecule, whose name gives the bond that breaks after a dash, or as atoms 1 and 2 of its SMILES, and one step's rate isn't a film's etch rate. The functionals' values are def2-TZVPD single points by PySCF 2.15.1, in SMD water unless another continuum is named, on B3LYP-D4's structures, which a learned potential proposed, and with B3LYP-D4's vibrations. Any CCSD(T) is Psi4 1.11's DLPNO, with MP2's correction to the basis limit and ωB97M-V's solvation. The separate reactants are the cluster alone, and the etchant with its waters, each at 1 mol/L but for water, which is pure. Every method's barrier is along the path whose top is the lowest found by ωB97M-V, though it may start from a minimum beside that path, and every method's highest free energy is on that same path, which needn't be the lowest by the other methods. These calculations missed their check against measurements. ωB97M-V's barriers are 13 kJ/mol (17%) off on average for molecules in water, and order 49 of 53 clearly different pairs rightly, but its differences are about as far off as the measured ones are large. Against films' etch rates it's 27 kJ/mol (30%) off for Si, Ge and their compounds, and 44 (54%) too low for metals' oxides. It orders only 24 of 35 clear pairs of films rightly, and wrongly makes nitride faster than silica in dilute HF, and Ge slower than Si in H₂O₂.", "In our oxidations by peroxides, ωB97M-V is on average 14 kJ/mol (about 12% of the barrier) above CCSD(T) at 100 highest saddles whose O–O is over 1.7 Å, by up to 49, but on average level with it at 292 shorter ones. So a barrier with a long O–O is probably too high, and its choice between two mechanisms with unlike O–O lengths is unreliable.", "The products' complex is the lowest oxidised form that was found, which may lie further steps beyond the last saddle."], "members": [{"member": "SiF₃–SiH₃", "note": "Oxidation in several steps.", "ωB97M-V": 63.0, "PBE0-D3(BJ)": 47.7, "r²SCAN-D4": 27.5, "LC-ωPBE-D3(BJ)": 80.8, "CCSD(T)": 65.4, "ωB97M-V in C-PCM": 73.1}, {"member": "SiF₃–GeH₃", "note": "Oxidation in several steps.", "ωB97M-V": 62.1, "PBE0-D3(BJ)": 46.5, "r²SCAN-D4": 25.2, "LC-ωPBE-D3(BJ)": 78.3, "ωB97M-V in C-PCM": 68.3}, {"member": "GeF₃–SiH₃", "note": "Oxidation in several steps.", "ωB97M-V": 72.4, "PBE0-D3(BJ)": 50.4, "r²SCAN-D4": 28.3, "LC-ωPBE-D3(BJ)": 84.4, "ωB97M-V in C-PCM": 67.4}, {"member": "GeF₃–GeH₃", "note": "Oxidation in several steps. Its record lists a doubt.", "ωB97M-V": 88.1, "PBE0-D3(BJ)": 82.8, "r²SCAN-D4": 57.4, "LC-ωPBE-D3(BJ)": 120.6, "ωB97M-V in C-PCM": 82.6}, {"member": "GeF₃–SnH₃", "note": "Oxidation in several steps.", "ωB97M-V": 95.8, "LC-ωPBE-D3(BJ)": 127.1, "ωB97M-V in C-PCM": 100.6}]}, {"quantity": "the path's highest free energy above the separate reactants at 25 °C, in kJ/mol", "methods_and_checks": ["Each cluster is a free molecule, whose name gives the bond that breaks after a dash, or as atoms 1 and 2 of its SMILES, and one step's rate isn't a film's etch rate. The functionals' values are def2-TZVPD single points by PySCF 2.15.1, in SMD water unless another continuum is named, on B3LYP-D4's structures, which a learned potential proposed, and with B3LYP-D4's vibrations. Any CCSD(T) is Psi4 1.11's DLPNO, with MP2's correction to the basis limit and ωB97M-V's solvation. The separate reactants are the cluster alone, and the etchant with its waters, each at 1 mol/L but for water, which is pure. Every method's barrier is along the path whose top is the lowest found by ωB97M-V, though it may start from a minimum beside that path, and every method's highest free energy is on that same path, which needn't be the lowest by the other methods. These calculations missed their check against measurements. ωB97M-V's barriers are 13 kJ/mol (17%) off on average for molecules in water, and order 49 of 53 clearly different pairs rightly, but its differences are about as far off as the measured ones are large. Against films' etch rates it's 27 kJ/mol (30%) off for Si, Ge and their compounds, and 44 (54%) too low for metals' oxides. It orders only 24 of 35 clear pairs of films rightly, and wrongly makes nitride faster than silica in dilute HF, and Ge slower than Si in H₂O₂.", "In our oxidations by peroxides, ωB97M-V is on average 14 kJ/mol (about 12% of the barrier) above CCSD(T) at 100 highest saddles whose O–O is over 1.7 Å, by up to 49, but on average level with it at 292 shorter ones. So a barrier with a long O–O is probably too high, and its choice between two mechanisms with unlike O–O lengths is unreliable.", "The products' complex is the lowest oxidised form that was found, which may lie further steps beyond the last saddle."], "members": [{"member": "SiF₃–SiH₃", "ωB97M-V": 63.0, "PBE0-D3(BJ)": 47.7, "r²SCAN-D4": 27.5, "LC-ωPBE-D3(BJ)": 80.8, "CCSD(T)": 65.4, "ωB97M-V in C-PCM": 73.1}, {"member": "SiF₃–GeH₃", "ωB97M-V": 62.1, "PBE0-D3(BJ)": 46.5, "r²SCAN-D4": 25.2, "LC-ωPBE-D3(BJ)": 78.3, "ωB97M-V in C-PCM": 68.3}, {"member": "GeF₃–SiH₃", "ωB97M-V": 27.8, "PBE0-D3(BJ)": 32.3, "r²SCAN-D4": 28.3, "LC-ωPBE-D3(BJ)": 53.2, "ωB97M-V in C-PCM": 25.1}, {"member": "GeF₃–GeH₃", "ωB97M-V": 88.1, "PBE0-D3(BJ)": 82.8, "r²SCAN-D4": 57.4, "LC-ωPBE-D3(BJ)": 120.6, "ωB97M-V in C-PCM": 82.6}, {"member": "GeF₃–SnH₃", "ωB97M-V": 95.6, "LC-ωPBE-D3(BJ)": 127.1, "ωB97M-V in C-PCM": 91.3}]}, {"quantity": "the free energy of the whole reaction with the neutral reagent, between separate molecules with no explicit water at 25 °C, in kJ/mol", "methods_and_checks": ["Each cluster is a free molecule, whose name gives the bond that breaks after a dash, or as atoms 1 and 2 of its SMILES, and one step's rate isn't a film's etch rate. The functionals' values are def2-TZVPD single points by PySCF 2.15.1, in SMD water unless another continuum is named, on B3LYP-D4's structures, which a learned potential proposed, and with B3LYP-D4's vibrations. Any CCSD(T) is Psi4 1.11's DLPNO, with MP2's correction to the basis limit and ωB97M-V's solvation. The separate reactants are the cluster alone, and the etchant with its waters, each at 1 mol/L but for water, which is pure.", "Against eight measured equilibria, ωB97M-V's net reactions are 28 kJ/mol (109%) too favourable for the four in which HF replaces a borate's OH, and 6 (47%) off on average for the rest."], "members": [{"member": "SiF₃–SiH₃", "ωB97M-V": -533.8, "PBE0-D3(BJ)": -510.5, "r²SCAN-D4": -526.3, "LC-ωPBE-D3(BJ)": -523.2, "CCSD(T)": -548.0, "ωB97M-V in C-PCM": -536.7}, {"member": "SiF₃–GeH₃", "ωB97M-V": -467.9, "PBE0-D3(BJ)": -449.4, "r²SCAN-D4": -462.0, "LC-ωPBE-D3(BJ)": -461.7, "CCSD(T)": -478.6, "ωB97M-V in C-PCM": -467.4}, {"member": "GeF₃–SiH₃", "ωB97M-V": -400.3, "PBE0-D3(BJ)": -384.4, "r²SCAN-D4": -396.6, "LC-ωPBE-D3(BJ)": -399.8, "CCSD(T)": -413.7, "ωB97M-V in C-PCM": -401.5}, {"member": "GeF₃–GeH₃", "ωB97M-V": -328.0, "PBE0-D3(BJ)": -316.1, "r²SCAN-D4": -327.2, "LC-ωPBE-D3(BJ)": -331.6, "CCSD(T)": -340.9, "ωB97M-V in C-PCM": -334.5}, {"member": "SiF₃–SnH₃", "ωB97M-V": -472.6, "PBE0-D3(BJ)": -454.5, "r²SCAN-D4": -470.9, "LC-ωPBE-D3(BJ)": -468.6, "CCSD(T)": -489.3, "ωB97M-V in C-PCM": -468.8}, {"member": "GeF₃–SnH₃", "ωB97M-V": -318.7, "PBE0-D3(BJ)": -307.5, "r²SCAN-D4": -321.5, "LC-ωPBE-D3(BJ)": -325.0, "CCSD(T)": -337.5, "ωB97M-V in C-PCM": -325.7}], "agreement": {"margin": 4.0, "all methods": {"on_each_member's_sign": {"agree": 6, "disagree": 0}, "on_each_pair's_order": {"agree": 13, "disagree": 0, "too_close_to_tell": 2}}, "PBE0-D3(BJ) against ωB97M-V": {"on_each_member's_sign": {"agree": 6, "disagree": 0}, "on_each_pair's_order": {"agree": 15, "disagree": 0}, "mean_difference": 16.5, "mean_absolute_difference_as_percent_of_the_mean_size": 3.9, "mean_absolute_difference_in_changes_between_members_as_percent_of_their_mean_size": 5.2}, "r²SCAN-D4 against ωB97M-V": {"on_each_member's_sign": {"agree": 6, "disagree": 0}, "on_each_pair's_order": {"agree": 15, "disagree": 0}, "mean_difference": 2.8, "mean_absolute_difference_as_percent_of_the_mean_size": 0.9, "mean_absolute_difference_in_changes_between_members_as_percent_of_their_mean_size": 4.4}, "LC-ωPBE-D3(BJ) against ωB97M-V": {"on_each_member's_sign": {"agree": 6, "disagree": 0}, "on_each_pair's_order": {"agree": 15, "disagree": 0}, "mean_difference": 1.9, "mean_absolute_difference_as_percent_of_the_mean_size": 1.2, "mean_absolute_difference_in_changes_between_members_as_percent_of_their_mean_size": 7.4}, "CCSD(T) against ωB97M-V": {"on_each_member's_sign": {"agree": 6, "disagree": 0}, "on_each_pair's_order": {"agree": 14, "disagree": 0, "too_close_to_tell": 1}, "mean_difference": -14.5, "mean_absolute_difference_as_percent_of_the_mean_size": 3.4, "mean_absolute_difference_in_changes_between_members_as_percent_of_their_mean_size": 3.3}, "ωB97M-V in C-PCM against ωB97M-V": {"on_each_member's_sign": {"agree": 6, "disagree": 0}, "on_each_pair's_order": {"agree": 14, "disagree": 0, "too_close_to_tell": 1}, "mean_difference": -2.22, "mean_absolute_difference_as_percent_of_the_mean_size": 0.9, "mean_absolute_difference_in_changes_between_members_as_percent_of_their_mean_size": 4.9}}}]}